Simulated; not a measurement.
{"formula": "C12H11IN2O", "space_group": "P-1", "property": "orbital make-up of the electronic states", "method": {"name": "r²SCAN+rVV10, with Löwdin's projections of the states", "program": "our DFT code", "known_error": "In our tests on 61 crystals, our DFT code and VASP agreed within 0.05 eV on a centre and 1 point on a share nine times in ten, but another choice of orbitals often changes a share by 10 to 60% of itself, and typically moves a centre by 0.1 eV, or by 0.3 for an early metal's d and 0.7 for a metal's p."}, "notes": ["Our DFT code projects the states on free atoms' orbitals, made orthogonal by Löwdin's method, and our own script averages over energy, so counts and shares are approximate.", "A shell's centre is the mean energy of the middle 80% of its filled states, over all its element's atoms, and its marks are the means around their 10% and 90% points. Its count includes its share of the bonds, so a formally empty shell has one too.", "Energies are from the valence-band top, and states are counted down to −12 eV. A shell may have gaps between its marks, so its centre is a mean and needn't be a level. Weight in a distant band can pull a mark far out, and the centre too.", "The shares of the highest filled and the lowest empty state are means over any states that are degenerate with them. Those within 0.3 eV can differ, since a flatter band nearby can outweigh that state.", "The rest of the states lies in shells that aren't named, such as most elements' outer s, or in no orbital, as between the atoms.", "These states are calculated without spin–orbit coupling, which would split I 5p.", "The remaining notes are on the crystal's structure and ground state.", "In a crystal of molecules, the gap in r²SCAN+rVV10 was typically 35 to 45% narrower than by G₀W₀ in our tests."], "caution": "Some of these results are doubtful; see the notes after them.", "structure": {"cell": {"a": 7.099, "b": 7.24, "c": 11.892, "alpha": 75.07, "beta": 74.7, "gamma": 76.98}, "sites": [["C", "2i", 0.0326, 0.2499, 0.4146], ["C", "2i", 0.0546, 0.2336, 0.5281], ["C", "2i", 0.1177, 0.7672, 0.3686], ["C", "2i", 0.1754, 0.3009, 0.1944], ["C", "2i", 0.1986, 0.2695, 0.3196], ["C", "2i", 0.2526, 0.0319, 0.7433], ["C", "2i", 0.2749, 0.2046, 0.6607], ["C", "2i", 0.2838, 0.0159, 0.8561], ["C", "2i", 0.3345, 0.3552, 0.6875], ["C", "2i", 0.3431, 0.164, 0.8856], ["C", "2i", 0.3705, 0.3332, 0.7998], ["C", "2i", 0.4075, 0.2319, 0.4472], ["H", "2i", 0.0426, 0.4062, 0.1795], ["H", "2i", 0.1129, 0.7459, 0.5993], ["H", "2i", 0.1042, 0.9012, 0.3014], ["H", "2i", 0.1271, 0.6497, 0.3241], ["H", "2i", 0.2175, 0.9126, 0.718], ["H", "2i", 0.3071, 0.3472, 0.1317], ["H", "2i", 0.2532, 0.7511, 0.3992], ["H", "2i", 0.1569, 0.1658, 0.1763], ["H", "2i", 0.3558, 0.4871, 0.6209], ["H", "2i", 0.3679, 0.1489, 0.9737], ["H", "2i", 0.4199, 0.4495, 0.8203], ["O", "2i", 0.4276, 0.7895, 0.5314], ["N", "2i", 0.2397, 0.2259, 0.5441], ["N", "2i", 0.3772, 0.2647, 0.335], ["I", "2i", 0.2346, 0.7622, 0.9855]], "relaxed_in": "r²SCAN+rVV10", "starting_structure": "a measured one from the Crystallography Open Database"}, "values": {"filled_shells": {"C 2p": {"electrons_per_atom": 2.7, "centre_eV": -4.89, "lower_mark_eV": -9.0, "upper_mark_eV": -1.3}, "H 1s": {"electrons_per_atom": 0.7, "centre_eV": -5.39, "lower_mark_eV": -9.3, "upper_mark_eV": -3.2}, "O 2p": {"electrons_per_atom": 4.7, "centre_eV": -2.8, "lower_mark_eV": -6.3, "upper_mark_eV": -0.5}, "N 2p": {"electrons_per_atom": 3.6, "centre_eV": -4.8, "lower_mark_eV": -10.8, "upper_mark_eV": -0.6}, "I 5p": {"electrons_per_atom": 5.0, "centre_eV": -1.57, "lower_mark_eV": -4.3, "upper_mark_eV": -0.4}}, "shares_within_0.3_eV_of_the_valence_band_top_percent": {"C 2p": 47, "N 2p": 18, "I 5p": 17, "O 2p": 16, "H 1s": 1, "the rest": 1}, "shares_within_0.3_eV_of_the_conduction_band_bottom_percent": {"C 2p": 62, "N 2p": 22, "H 1s": 7, "I 5p": 2, "O 2p": 1, "the rest": 5}, "shares_of_the_highest_filled_state_percent": {"C 2p": 46, "N 2p": 23, "O 2p": 19, "I 5p": 10, "H 1s": 1, "the rest": 1}, "shares_of_the_lowest_empty_state_percent": {"C 2p": 63, "N 2p": 22, "H 1s": 9, "O 2p": 1, "the rest": 4}}, "ground_state": {"method": "r²SCAN+rVV10", "program": "our DFT code", "energy_above_hull_meV_per_atom": 231, "magnetic_order": "none"}, "notes_on_the_results": {"notes": ["What a shell has below the lowest energy that is counted, as in the 2s bands of N, O and F, is left out, so its count can be short. That limit may run through a band here, so the marks and centres of N 2p may depend on it.", "The remaining notes are on the crystal's structure and ground state.", "Its volume ends 8% smaller than in the measured structure from which it began. The calculation leaves out thermal and zero-point expansion."]}, "run_times": {"this_property": ["Our DFT code, r²SCAN+rVV10 single point with density of states (54 atoms, 48 k-points, 360-point k-mesh for the density of states): 1.9 min on 16 vCPUs (AMD EPYC)."]}}